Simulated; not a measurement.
{"formula": "SrRuO3", "space_group": "P6_3mc", "property": "band gap and magnetic moments under pressure", "method": {"name": "r²SCAN, from cells of slightly less and more volume with the shape and atoms relaxed, at 0 K", "program": "dft", "known_error": "In our tests of r²SCAN on nine mostly stiff crystals without moments, the gap's dE/d ln V was on average 1.0 eV from the measured one and its dE/dP 7 meV per GPa, though a soft crystal's error per GPa can be many times that, and those tests say nothing of a magnet's slopes."}, "notes": ["The remaining notes are on the crystal's structure and ground state.", "r²SCAN can choose the wrong magnetic order, or give one to a crystal that really has none."], "caution": "Some of these results are doubtful; see the notes after them.", "values": {"gap_slope_with_pressure_meV_per_GPa": -24.7, "gap_slope_with_log_volume_eV": 1.68, "least_direct_gap_slope_with_log_volume_eV": 0.88, "log_moment_slope_with_log_volume": 0.66, "hydrostatic_bulk_modulus_GPa": 67.9}, "measured": ["Measured on SrRuO3 (Pnma): bulk modulus 171.7 GPa (polycrystal, 97% dense, ultrasonic pulse-echo).", "Measured on SrRuO3 (orthorhombic perovskite, Pnma): bulk modulus 192 GPa (powder, 300 K, high-pressure XRD equation of state)."], "structure": {"cell": {"a": 5.564, "c": 5.112}, "sites": [["Sr", "2b", "1/3", "2/3", 0], ["Ru", "2a", 0, 0, 0.1319], ["O", "6c", 0.1584, 0.8416, 0.3783]], "relaxed_in": "r²SCAN", "starting_structure": "a calculated one from the Alexandria database"}, "ground_state": {"method": "r²SCAN", "program": "dft", "energy_above_hull_meV_per_atom": 95, "band_gap_eV": 0.18, "magnetic_order": "antiferromagnetic"}, "notes_on_the_results": {"notes": ["With 1% less and more volume (steps of 0.01 in ln V), and the shape and atoms relaxed, in the same magnetic order, the pressure changes by +0.70 and −0.66 GPa, which is a bulk modulus of 67.9 GPa. Each 1% of volume changes a by 0.40% and c by 0.19%.", "The r²SCAN gap changes by −17 meV when squeezed and by +17 meV when stretched, so dE/d ln V is 1.68 eV and dE/dP is −24.7 meV per GPa.", "The least direct gap changes by −9 meV when squeezed and by +9 meV when stretched, so its dE/d ln V is 0.88 eV and its dE/dP is −13.0 meV per GPa.", "The integral of the spin density's size, which is 0.23 μB per atom, changes by −0.65% when squeezed and by +0.66% when stretched, so d ln m/d ln V is 0.66.", "In this method a strain lowers the structure's energy, so it is mechanically unstable, and these results are for it with its symmetry kept.", "A slope of under 1 eV in the volume is within the method's error, so even its sign is unsure.", "The remaining notes are on the crystal's structure and ground state.", "The crystal lies 95 meV per atom above another structure of this formula, one from the Materials Project in space group Pnma.", "The pattern of the opposed spins is in doubt, since the order that was lowest in rougher runs seems to lack a change of structure by which the ground state gained.", "In its magnetic order, a distortion shifts atoms by up to 0.07 Å, which is averaged out in the structure that is given.", "Without a U, the gap in r²SCAN of a compound with moments on an open d shell can be several times too narrow.", "The ground state leaves out spin–orbit coupling, which is strong on Ru, and can change or remove the moments, and with them the order and any gap."]}, "run_times": {"this_property": ["r²SCAN relaxation in a fixed cell, 5 runs (20 atoms, 196 k-points, spin-polarised): from 24 s (2 steps) to 58 s (7 steps) on 16 vCPUs (AMD EPYC), summing to 3.0 min.", "r²SCAN single point with band energies, 3 runs (20 atoms, 196 k-points, bands at 69 k-points, spin-polarised): 27 to 32 s each on 16 vCPUs (AMD EPYC), summing to 87 s.", "Together these used 71 vCPU-minutes."]}}